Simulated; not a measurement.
{"formula": "FeSe2F2", "space_group": "Cmmm", "property": "phonon spectrum", "method": {"name": "harmonic phonons by finite displacements in r²SCAN+rVV10", "program": "Our DFT code for the forces and phonopy 4.13 for the dynamical matrices, with our own scripts for the force constants, their interpolation and the sums", "known_error": "In our tests of r²SCAN, 11 of 136 crystals with a measured structure had an imaginary mode, and in 7 crystals whose lowest mode was at 20i to 73i cm⁻¹, VASP's lay within 9 cm⁻¹ of it. Those tests had phonopy's usual interpolation, and not this one, which hasn't been tested against measurement. It's least sure for the softest sound waves, which it can make too stiff or too soft, above all in layers, chains or molecules."}, "notes": ["The force constants are from frozen waves at 6 distinct wavevectors, on a superlattice that is at least 10 Å across.", "The electrons are smeared by 0.15 eV, which weakens any anomaly that comes from the Fermi surface.", "The zone's boundary is listed only where a wave doubles the cell.", "The k-points can move a metal's low modes far: in our tests a denser mesh raised one by half in one metal, and made a large imaginary one real in another.", "A negative frequency is an imaginary one.", "Wavevectors q are in the reciprocal axes of the conventional cell.", "The remaining notes are on the crystal's structure and ground state.", "Without a U, r²SCAN+rVV10 can turn an insulating oxide or halide with moments into a metal.", "r²SCAN+rVV10 can give a metal moments that are too large, or that the real one lacks, and can choose the wrong order."], "caution": "Some of these results are doubtful; see the notes after them.", "structure": {"cell": {"a": 7.502, "b": 7.514, "c": 6.694}, "sites": [["Fe", "4e", 0.25, 0.25, 0], ["Se", "4h", 0.2348, 0, 0.5], ["Se", "4j", 0, 0.2326, 0.5], ["F", "4g", 0.1962, 0, 0], ["F", "4i", 0, 0.304, 0]], "relaxed_in": "r²SCAN+rVV10", "starting_structure": "a calculated one from the Alexandria database"}, "values": {"has_imaginary_modes": true, "most_imaginary_frequency_cm-1": -79, "most_imaginary_at": "Γ", "highest_frequency_cm-1": 562, "optical_frequencies_at_gamma_cm-1": [-79, -38, -37, -27, -23, 70, 74, 75, 77, 95, 112, 119, 120, 149, 160, 163, 165, 168, 183, 184, 296, 354, 357, 375, 540, 545, 555], "frequencies_at_zone_boundary_cm-1": {"q = (1/2, 1/2, 0)": [-51, -34, -27, -15, 34, 70, 71, 85, 86, 107, 112, 115, 115, 134, 144, 144, 154, 160, 187, 187, 201, 205, 264, 266, 294, 294, 478, 478, 559, 559], "q = (1, 0, 0)": [-50, -50, 5, 55, 68, 71, 77, 79, 106, 111, 111, 118, 128, 131, 136, 156, 189, 195, 198, 198, 198, 206, 207, 219, 381, 384, 482, 486, 535, 540], "q = (0, 0, 1/2)": [-28, -27, -27, -24, -23, 49, 53, 61, 62, 65, 69, 75, 81, 94, 103, 120, 132, 159, 164, 165, 182, 183, 183, 296, 354, 356, 375, 540, 545, 556], "q = (1/2, 1/2, 1/2)": [34, 44, 50, 50, 56, 56, 77, 82, 82, 88, 89, 116, 116, 133, 135, 137, 160, 161, 188, 188, 201, 208, 264, 266, 293, 294, 478, 478, 560, 560], "q = (1, 0, 1/2)": [39, 46, 49, 52, 57, 79, 81, 93, 98, 106, 108, 109, 110, 124, 130, 156, 192, 196, 198, 199, 200, 206, 207, 219, 380, 383, 484, 488, 535, 540]}, "dispersion_cm-1": {"(ζ, 0, 0)": {"ζ = 0": [-79, -38, -37, -27, -23, 0, 0, 0, 70, 74, 75, 77, 95, 112, 119, 120, 149, 160, 163, 165, 168, 183, 184, 296, 354, 357, 375, 540, 545, 555], "ζ = 1/2*": [-61, -40, -15, 33, 50, 70, 71, 72, 73, 100, 104, 122, 124, 130, 131, 154, 155, 168, 168, 173, 179, 202, 248, 256, 300, 368, 433, 525, 538, 558], "ζ = 1": [-50, -50, 5, 55, 68, 71, 77, 79, 106, 111, 111, 118, 128, 131, 136, 156, 189, 195, 198, 198, 198, 206, 207, 219, 381, 384, 482, 486, 535, 540]}, "(0, ζ, 0)": {"ζ = 0": [-79, -38, -37, -27, -23, 0, 0, 0, 70, 74, 75, 77, 95, 112, 119, 120, 149, 160, 163, 165, 168, 183, 184, 296, 354, 357, 375, 540, 545, 555], "ζ = 1/2*": [-60, -39, -16, 27, 50, 68, 72, 72, 73, 100, 106, 116, 128, 130, 132, 154, 155, 167, 168, 172, 180, 201, 248, 254, 299, 371, 434, 521, 542, 556], "ζ = 1": [-50, -50, 5, 55, 68, 71, 77, 79, 106, 111, 111, 118, 128, 131, 136, 156, 189, 195, 198, 198, 198, 206, 207, 219, 381, 384, 482, 486, 535, 540]}, "(0, 0, ζ)": {"ζ = 0": [-79, -38, -37, -27, -23, 0, 0, 0, 70, 74, 75, 77, 95, 112, 119, 120, 149, 160, 163, 165, 168, 183, 184, 296, 354, 357, 375, 540, 545, 555], "ζ = 1/4*": [-63, -35, -35, -14, -14, 30, 34, 38, 64, 67, 76, 80, 86, 105, 113, 120, 140, 159, 163, 165, 176, 183, 183, 296, 354, 356, 375, 540, 545, 555], "ζ = 1/2": [-28, -27, -27, -24, -23, 49, 53, 61, 62, 65, 69, 75, 81, 94, 103, 120, 132, 159, 164, 165, 182, 183, 183, 296, 354, 356, 375, 540, 545, 556]}}, "density_of_states": {"bin_width_cm-1": 40, "percent_of_modes": [6, 15, 17, 13, 15, 5, 3, 3, 3, 2, 1, 2, 2, 7, 1], "percent_imaginary": 5.4}, "mean_frequency_cm-1": null, "zero_point_energy_meV_per_atom": null, "vibrational_entropy_J_per_K_mol_atoms": null, "isochoric_heat_capacity_J_per_K_mol_atoms": null}, "ground_state": {"method": "r²SCAN+rVV10", "program": "our DFT code", "energy_above_hull_meV_per_atom": 254, "magnetic_order": "antiferromagnetic"}, "notes_on_the_results": {"notes": ["For the interpolation, each force constant is shared among its pair's periodic images, with weights that fall as the seventh power of their distance, and the shares are then adjusted to meet Born and Huang's conditions of rotational invariance and zero stress. That leaves the modes at the superlattice's own wavevectors as they were calculated.", "The imaginary modes weren't calculated again with more k-points, although too few can make one where the bands are steep.", "There are imaginary modes at 4 of the 6 wavevectors that were calculated. The lowest calculated mode is 79i cm⁻¹ at Γ. It has 65% of its kinetic energy on Se and 35% on F, and moves the atoms mostly along c. F moves furthest. So in r²SCAN the crystal would distort at 0 K, but that functional can invent such a mode in a magnetic metal. In our test it gave a stable ferromagnet (hcp Co) a mode of about 250i cm⁻¹ in two codes, where PBEsol has a real one at 266 cm⁻¹.", "The sums over the modes don't count as values, since they need every mode to be real. With every imaginary mode, which is 5.4% of all, taken as a real one of the same size, the sums over the zone give a mean frequency of 186 cm⁻¹, a zero-point energy of 34.6 meV per atom, and at 298 K an entropy of 37.6 and a heat capacity of 22.7 J/(K·mol of atoms).", "It's calculated as a metal, without LO–TO splitting, so if the real crystal has a gap, the top of each band of modes may be too low.", "The forces are those of its calculated antiferromagnetic order at 0 K.", "The dispersion's lines are in the reciprocal axes of the conventional cell, and run from Γ up to the wave that doubles the primitive cell. A point with * is interpolated, which is least sure for the lowest branches, and can make a real mode imaginary, or an imaginary one real.", "The remaining notes are on the crystal's structure and ground state.", "The crystal's relaxation began in space group P4/mbm with 10 atoms in the primitive cell, and didn't keep that symmetry."]}, "run_times": {"this_property": ["Our DFT code, r²SCAN+rVV10 single point, 48 runs (spin-polarised): from 23 s (10 atoms, 384 k-points) to 5.7 min (20 atoms, 192 k-points) on 16 vCPUs, summing to 98 min.", "phonopy, phonon spectrum and thermal properties from given force constants (10 atoms): 1 s on 4 vCPUs (AMD EPYC).", "phonopy, phonon spectrum and thermal properties from given force constants (10 atoms): 1 s on 1 vCPU (Intel Xeon).", "phonopy, phonon density of states from given force constants (10 atoms): 1 s on 1 vCPU (Intel Xeon).", "phonopy, phonon dispersion from given force constants (10 atoms): 1 s on 1 vCPU (Intel Xeon).", "Together these used 26 vCPU-hours."]}}